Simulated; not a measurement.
{"formula": "Ca2Ni4PtAs3", "space_group": "P-4m2", "property": "relaxed structure and formation energy", "method": {"name": "r²SCAN", "program": "dft", "known_error": "On compounds other than oxides and halides in our tests, it missed measured formation enthalpies by 0.06 eV per atom and volumes by 1.6% on average. Its competing phases and elements may have used any of our builds. Put on one zero, their energies agreed within 0.13 meV per atom in nine of ten, but about one magnetic run in fifty ended in another state."}, "notes": ["A learned potential took the relaxation's first steps, and DFT finished it. No distortion of lower symmetry was looked for, except any that an order of spins or orbitals brings, so the crystal may be unstable against one.", "The values with spin–orbit coupling rest on a further run, with no atom moved. All the others leave it out.", "The hull is built from a list of measured and predicted phases of these elements, in the same method. Most of those were relaxed by a learned potential and then loosely by DFT, which in a few left the potential's cell as it was.", "In our tests the cohesive energies of 22 transition metals missed by 0.4 eV per atom on average, and a compound carries its elements' errors in proportion.", "The states at the Fermi level are averaged over about 0.1 eV.", "A label such as Ni1 counts that element's sites, in the structure's order.", "Our list of phases has no other structure of this formula, so none was compared."], "structure": {"cell": {"a": 4.064, "c": 9.776}, "sites": [["Ca", "2g", 0, 0.5, 0.2499], ["Ni", "1a", 0, 0, 0], ["Ni", "1b", 0.5, 0.5, 0], ["Ni", "2g", 0, 0.5, 0.6387], ["Pt", "1c", 0.5, 0.5, 0.5], ["As", "1d", 0, 0, 0.5], ["As", "2g", 0, 0.5, 0.8727]], "relaxed_in": "r²SCAN", "before_relaxation": {"source": "a calculated one from the Alexandria database", "space_group": "P-4m2", "cell": {"a": 4.098, "c": 9.893}, "sites": [["Ca", "2g", 0, 0.5, 0.2505], ["Ni", "1a", 0, 0, 0], ["Ni", "1b", 0.5, 0.5, 0], ["Ni", "2g", 0, 0.5, 0.6409], ["Pt", "1c", 0.5, 0.5, 0.5], ["As", "1d", 0, 0, 0.5], ["As", "2g", 0, 0.5, 0.8736]]}}, "values": {"formation_energy_eV_per_atom": -0.647, "energy_above_hull_meV_per_atom": 83, "cohesive_energy_eV_per_atom": 4.35, "band_gap_eV": 0.0, "states_at_fermi_level_per_eV_per_atom": 0.7, "unenhanced_sommerfeld_coefficient_mJ_per_K2_per_mol_of_atoms": 1.64, "density_g_per_cm3": 7.56, "volume_Å3_per_atom": 16.15, "magnetic_order": "none", "formation_energy_with_spin_orbit_eV_per_atom": -0.641, "band_gap_with_spin_orbit_eV": 0.0, "states_at_fermi_level_with_spin_orbit_per_eV_per_atom": 0.71, "dimensions_of_bonding": 3, "is_polar": false, "nearest_neighbours_Å": {"Ni–As": 2.29, "Ni–Pt": 2.44, "Ca–Ni": 3.07}, "neighbours": {"Ca": "8 Ni (4 at 3.07 and 4 at 3.18 Å), 6 As (4 at 3.11 and 2 at 3.18 Å) and 2 Pt at 3.18 Å [CaAs₆ trigonal prism; 1 more As at 3.69 Å]", "Ni1 and Ni2": "4 As at 2.38 Å, 4 Ni at 2.87 Å and 4 Ca at 3.18 Å [NiAs₄ tetrahedron, angles 106 to 117°]", "Ni3": "3 As (1 at 2.29 and 2 at 2.44 Å), 2 Pt at 2.44 Å and 4 Ca at 3.07 Å", "Pt": "4 Ni at 2.44 Å, 4 As at 2.87 Å and 4 Ca at 3.18 Å", "As1": "4 Ni at 2.44 Å, 4 Pt at 2.87 Å and 4 Ca at 3.18 Å [distorted AsNi₄Pt₄Ca₄ cuboctahedron]", "As2": "5 Ni (1 at 2.29 and 4 at 2.38 Å) and 4 Ca at 3.11 Å"}, "lowest_mixture_of_other_formulas": [{"formula": "Ca2Ni7As4", "space_group": "Pmn2_1", "share_of_atoms": 0.65, "formation_energy_eV_per_atom": -0.59, "structure_is_by_analogy": true}, {"formula": "CaPtAs", "space_group": "I4_1md", "share_of_atoms": 0.3, "formation_energy_eV_per_atom": -1.153, "structure_is_from": "Alexandria"}, {"formula": "Ni", "share_of_atoms": 0.05}], "energy_above_that_mixture_meV_per_atom": 83}, "notes_on_the_results": {"notes": ["Through its 6 As, Ca shares faces with 2 Ca, edges with 2 Ca, 9 Ni and 2 Pt, and corners with 8 Ca (Ca–As–Ca 126 to 135°), 10 Ni and 4 Pt. Through their 4 As, Ni1 and Ni2 each share edges with 4 Ca and 4 Ni, and corners with 8 Ca and 8 Ni (Ni–As–Ni 117 to 121°). Through its 3 As, Ni3 shares edges with 5 Ca and 2 Pt, and corners with 2 Ca, 10 Ni (Ni–As–Ni 108 to 121°) and 4 Pt. Through its 4 As, Pt shares edges with 4 Ca, 4 Ni and 4 Pt, and corners with 8 Ca, 8 Ni and 4 Pt (Pt–As–Pt 180°).", "The formation energy is relative to fcc Ca, ferromagnetic fcc Ni, fcc Pt and black As (not its usual form).", "No lower state came from starting with parallel or opposed spins."]}, "run_times": {"relaxation_and_ground_state": ["The learned potential PET-OMat, first guess at the structure, which DFT may not use (10 atoms): 10 s on 4 vCPUs (AMD EPYC).", "r²SCAN single point, 12 runs: from 14 s (10 atoms, 216 k-points, light settings) to 99 s (20 atoms, 98 k-points, spin-polarised, light settings) on 4 vCPUs (Intel Xeon), summing to 7.2 min.", "r²SCAN single point (20 atoms, 108 k-points, spin-polarised, light settings): 28 s on 16 vCPUs (AMD EPYC).", "r²SCAN relaxation (10 atoms, 256 k-points, 5 steps): 10 s on 16 vCPUs (AMD EPYC).", "r²SCAN single point with band energies (10 atoms, 294 k-points, bands at 148 k-points): 12 s on 16 vCPUs (AMD EPYC).", "r²SCAN single point with density of states (10 atoms, 147 k-points, 1,176-point k-mesh for the density of states): 45 s on 4 vCPUs (Intel Xeon).", "r²SCAN+SOC single point with density of states (10 atoms, 147 k-points, 1,176-point k-mesh for the density of states): 51 s on 16 vCPUs (Intel Xeon).", "Together these used 59 vCPU-minutes."]}}